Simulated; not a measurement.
{"formula": "Mn3GeC", "space_group": "I4/mcm", "property": "plasma frequency and Fermi velocity", "method": {"name": "r²SCAN", "program": "The DFT code and BoltzTraP2 26.3.1", "known_error": "In our tests on 28 metals, its plasma frequencies missed the measured ones by 13% in the median and were mostly too high, most of all in the magnets Fe and FeSn, at 1.7 and 2.6 times the measured."}, "notes": ["BoltzTraP2 interpolated the bands from 1183 irreducible k-points. The sums over the Fermi surface are at 300 K, without spin–orbit coupling. The plasma frequency is Drude's, unscreened. All electrons are taken to have one mean free path λ, which isn't calculated. Correlations that make electrons heavier are left out.", "These are the figures of the magnetic order that is given, and can change much with that order.", "The remaining notes are on the crystal's structure and ground state.", "A real form can lie above another if it is made at high pressure or temperature. DFT can also misrank two forms, as r²SCAN puts rutile above anatase, and hcp Co above bcc.", "r²SCAN can give a metal moments that are too large, or that the real one lacks, and can choose the wrong order."], "structure": {"cell": {"a": 5.28, "c": 8.344}, "sites": [["Mn", "4a", 0, 0, 0.25], ["Mn", "8h", 0.1727, 0.6727, 0], ["Ge", "4b", 0, 0.5, 0.25], ["C", "4c", 0, 0, 0]], "relaxed_in": "r²SCAN", "starting_structure": "a measured one from the Crystallography Open Database"}, "values": {"plasma_frequency_eV": 1.95, "rms_fermi_velocity_1e5_m_per_s": 2.5, "resistivity_times_mean_free_path_1e-16_ohm_m2": 39.3, "lowest_plasma_frequency_eV": 1.74, "highest_plasma_frequency_eV": 2.04, "resistivity_times_mean_free_path_along_best_axis_1e-16_ohm_m2": 38.7, "resistivity_times_mean_free_path_along_worst_axis_1e-16_ohm_m2": 40.7, "spin_polarisation_of_current_percent": -64}, "ground_state": {"method": "r²SCAN", "program": "dft", "energy_above_hull_meV_per_atom": 37, "magnetic_order": "ferrimagnetic"}, "notes_on_the_results": {"notes": ["The plasma frequency is 2.04 eV in the ab plane and 1.74 along c, with a root mean square of 1.95.", "The resistivity times λ is 38.7 × 10⁻¹⁶ Ω m² in the ab plane and 40.7 along c, with a harmonic mean of 39.3.", "The mean plasma frequency is 0.83 eV for the majority spin and 1.76 eV for the minority spin, which add in squares. In these sums the two spins have 0.16 and 0.11 states per eV and atom, with root-mean-square velocities of 1.37 and 3.61 × 10⁵ m/s. With one relaxation time, the current's spin polarisation is 64%, in favour of the minority spin.", "The remaining notes are on the crystal's structure and ground state.", "The crystal lies 37 meV per atom above another structure of this formula, one built by analogy with a form of V₃GeC, in space group Cmcm."]}, "run_times": {"this_property": ["r²SCAN single point with band energies, 8 runs (10 atoms, 800 k-points, spin-polarised): from 30 s (bands at 591 k-points) to 46 s (bands at 452 k-points) on 16 vCPUs, summing to 4.7 min.", "BoltzTraP2, band interpolation and Boltzmann transport, 4 runs (10 atoms, 14 bands): from 6 s (75 irreducible k-points) to 17 s (1,183 irreducible k-points) on 4 vCPUs (AMD EPYC), summing to 37 s.", "Together these used 77 vCPU-minutes."]}}